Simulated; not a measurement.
{"material": "amorphous Ga₂O₃ on InP", "family": "amorphous insulators on silicon, germanium and other cubic channels", "design": {"channel": "InP", "host": "Ga", "guest": null, "share": 0.4, "nitrogen": 0}, "what": "one periodic stack of amorphous Ga₂O₃ and InP(001), with two interfaces", "formula": "Ga68In48O114P40", "method": "A stack is periodic, with two abrupt interfaces on InP(001), and has no native oxide, interlayer, hydrogen or fixed charge. Both of the channel's faces end in In. The insulator has just enough extra anions to take the electrons of the faces' cut bonds. The insulator was melted and quenched between the faces by the learned potential PET-MAD, with every mass set to 25 u, under restraints that keep the channel whole, its back bonds free of anions, the anions apart and the film unpolarised. Then r²SCAN relaxed it for up to about eight steps at one k-point, with the channel's inner planes held, and lined up the two sides by the potentials at their atoms. The insulator's edges are medians over 6 cells of the glass alone, which PET-MAD quenched and r²SCAN relaxed. They are from PBE0 with 1/ε∞ of exact exchange, in one snapshot of PET-MAD's zero-point and 300 K vibrations. The channel's edges are HSE06's at r²SCAN's lattice, with the valence edge raised as spin–orbit coupling raises r²SCAN's. The code is our DFT code, but for the channel's lattice and spin–orbit shift and the glass's ε∞, which are VASP's.", "check_against_measurements": {"summary": "This method failed its check, against internal photoemission from one group on 12 channels and photoemission from seven groups on silicon. Between channels, a change in the insulator's conduction edge over the channel's valence edge was 0.68 eV off (root mean square), where 0.5 was allowed and predicting no change gives 0.70. A change of insulator was 0.69 eV off for electrons, against 0.64, and 0.87 for holes, against 0.92. Without silica, both were about twice as far off as predicting no change. Against internal photoemission, the conduction edges of insulators other than silica lay 0.5 eV too low on silicon, on average, and 0.5 eV too high on germanium. Barriers for holes were 0.7 eV too high on average, and Al₂O₃'s and HfO₂'s on silicon 0.9 to 2.3 eV too high. Nine of the alloy channels weren't compared, SiGe among them. The channel's gap, which the barrier for electrons subtracts, is unchecked, as are the density, the permittivity and the bonds.", "properties": {}}, "caveats": ["The potential feels no long-range field, and it sets where the ions near the interface end up, and so the interface's dipole. Melting eight pairs again in r²SCAN moved their mean barriers by up to 0.7 eV, and the standard errors leave that out.", "A stack has a gap if r²SCAN gives it over 0.3 eV at its one k-point. The others are averaged in, and the mean is unsound if they are the majority.", "By our own rule, a cell is partly crystallised if its cations' strongest Bragg peak is over half a perfect crystal's. Glassy ones have 0.15 to 0.4 of it, and some lie between.", "The hybrid's gaps of these glasses can miss those of real films by about 2 eV either way. Silica's is 9.9 eV against a measured 8.9 (Afanas'ev and Stesmans, 2000)."], "this_stack": {"electron_barrier_ev": 0.021, "hole_barrier_ev": 3.335, "r2scan_gap_at_one_k_point_ev": 0.947}, "mean_of_all_stacks": {"electron_barrier_ev": 0.389, "hole_barrier_ev": 2.968, "percent_with_a_gap": 100.0}, "partly_crystallised": false, "strongest_bragg_peak_of_the_cations": 0.18, "mean_atom_of_the_channel_faces": {"bonds_to_insulator_anions": 2.625, "bonds_to_insulator_cations": 0.375, "bonds_along_the_face": 0.0, "share_with_under_four_bonds": 0.0}, "largest_force_left_ev_angstrom": 0.115, "quench_ps": 14.7, "structure_from_learned_potential": {"lattice_angstrom": [[11.81, 0.0, 0.0], [0.0, 11.81, 0.0], [0.0, 0.0, 33.326]], "sites_fractional": [["In", 0.9957, 0.998, 0.4406], ["In", 0.2562, 0.2436, 0.4409], ["In", 0.0243, 0.5187, 0.4487], ["In", 0.2369, 0.7462, 0.4434], ["In", 0.4748, 0.9635, 0.4302], ["In", 0.7908, 0.2984, 0.4588], ["In", 0.5009, 0.4931, 0.4431], ["In", 0.7646, 0.7406, 0.4429], ["P", 0.1327, 0.3803, 0.4016], ["P", 0.375, 0.1202, 0.3945], ["P", 0.1246, 0.8744, 0.3967], ["P", 0.3717, 0.6227, 0.4014], ["P", 0.6393, 0.3676, 0.4021], ["P", 0.8726, 0.1384, 0.4034], ["P", 0.6389, 0.8668, 0.3978], ["P", 0.8895, 0.619, 0.399], ["In", 0.0012, 0.2523, 0.3569], ["In", 0.2462, 0.998, 0.3527], ["In", 0.0015, 0.7493, 0.3539], ["In", 0.252, 0.5009, 0.3546], ["In", 0.5096, 0.2525, 0.3563], ["In", 0.7557, 0.0098, 0.356], ["In", 0.5001, 0.7453, 0.3552], ["In", 0.7501, 0.499, 0.3572], ["P", 0.125, 0.125, 0.3101], ["P", 0.375, 0.375, 0.3101], ["P", 0.125, 0.625, 0.3101], ["P", 0.375, 0.875, 0.3101], ["P", 0.625, 0.125, 0.3101], ["P", 0.875, 0.375, 0.3101], ["P", 0.625, 0.625, 0.3101], ["P", 0.875, 0.875, 0.3101], ["In", 0.0, 0.0, 0.2658], ["In", 0.25, 0.25, 0.2658], ["In", 0.0, 0.5, 0.2658], ["In", 0.25, 0.75, 0.2658], ["In", 0.5, 0.0, 0.2658], ["In", 0.75, 0.25, 0.2658], ["In", 0.5, 0.5, 0.2658], ["In", 0.75, 0.75, 0.2658], ["P", 0.125, 0.375, 0.2215], ["P", 0.375, 0.125, 0.2215], ["P", 0.125, 0.875, 0.2215], ["P", 0.375, 0.625, 0.2215], ["P", 0.625, 0.375, 0.2215], ["P", 0.875, 0.125, 0.2215], ["P", 0.625, 0.875, 0.2215], ["P", 0.875, 0.625, 0.2215], ["In", 0.0, 0.25, 0.1772], ["In", 0.25, 0.0, 0.1772], ["In", 0.0, 0.75, 0.1772], ["In", 0.25, 0.5, 0.1772], ["In", 0.5, 0.25, 0.1772], ["In", 0.75, 0.0, 0.1772], ["In", 0.5, 0.75, 0.1772], ["In", 0.75, 0.5, 0.1772], ["P", 0.125, 0.125, 0.1329], ["P", 0.375, 0.375, 0.1329], ["P", 0.125, 0.625, 0.1329], ["P", 0.375, 0.875, 0.1329], ["P", 0.625, 0.125, 0.1329], ["P", 0.875, 0.375, 0.1329], ["P", 0.625, 0.625, 0.1329], ["P", 0.875, 0.875, 0.1329], ["In", 0.0018, 0.9961, 0.088], ["In", 0.2505, 0.2501, 0.09], ["In", 0.0019, 0.4957, 0.0871], ["In", 0.2613, 0.7411, 0.0872], ["In", 0.5036, 0.9972, 0.0895], ["In", 0.7639, 0.2397, 0.0863], ["In", 0.5031, 0.4995, 0.0862], ["In", 0.7496, 0.7507, 0.0896], ["P", 0.136, 0.373, 0.0434], ["P", 0.3715, 0.118, 0.047], ["P", 0.1274, 0.8638, 0.0465], ["P", 0.3971, 0.6368, 0.0392], ["P", 0.6311, 0.365, 0.0444], ["P", 0.8879, 0.1149, 0.0402], ["P", 0.6364, 0.883, 0.0452], ["P", 0.8667, 0.6215, 0.0453], ["In", 0.054, 0.2171, 0.9979], ["In", 0.2576, 0.9801, 0.004], ["In", 0.9962, 0.7422, 0.003], ["In", 0.2646, 0.5051, 0.0003], ["In", 0.4916, 0.2424, 0.0032], ["In", 0.7666, 0.9778, 0.9916], ["In", 0.5335, 0.7726, 0.9907], ["In", 0.7343, 0.5056, 0.9995], ["O", 0.7485, 0.6661, 0.7277], ["O", 0.1519, 0.6692, 0.8794], ["Ga", 0.337, 0.5584, 0.8858], ["O", 0.5303, 0.1986, 0.5353], ["O", 0.9795, 0.7099, 0.9363], ["Ga", 0.5544, 0.2108, 0.5906], ["Ga", 0.4564, 0.0194, 0.6613], ["O", 0.9183, 0.8042, 0.5573], ["O", 0.1793, 0.4609, 0.6863], ["Ga", 0.8568, 0.857, 0.833], ["O", 0.1658, 0.6005, 0.803], ["O", 0.5198, 0.0126, 0.488], ["Ga", 0.5504, 0.1899, 0.8195], ["Ga", 0.0166, 0.4766, 0.7016], ["Ga", 0.3036, 0.6853, 0.801], ["O", 0.6912, 0.9625, 0.5418], ["Ga", 0.8741, 0.1621, 0.9222], ["Ga", 0.1758, 0.0967, 0.5108], ["O", 0.3846, 0.2037, 0.8243], ["Ga", 0.6147, 0.9427, 0.8118], ["O", 0.2994, 0.0687, 0.6702], ["O", 0.1399, 0.206, 0.8767], ["O", 0.4323, 0.1275, 0.6159], ["O", 0.2936, 0.997, 0.5346], ["O", 0.572, 0.3486, 0.8083], ["O", 0.0151, 0.8072, 0.8198], ["Ga", 0.5238, 0.4908, 0.7894], ["Ga", 0.241, 0.9097, 0.7686], ["Ga", 0.2976, 0.5455, 0.6617], ["O", 0.6581, 0.5927, 0.4466], ["Ga", 0.0128, 0.3512, 0.5333], ["O", 0.2654, 0.0677, 0.7591], ["Ga", 0.6829, 0.1975, 0.6945], ["O", 0.6707, 0.9017, 0.7591], ["Ga", 0.4212, 0.7689, 0.6072], ["O", 0.7469, 0.2285, 0.7438], ["O", 0.8543, 0.4909, 0.9535], ["O", 0.5341, 0.6952, 0.7329], ["Ga", 0.9141, 0.7427, 0.6094], ["Ga", 0.0198, 0.7945, 0.5107], ["O", 0.9464, 0.2283, 0.7995], ["Ga", 0.4591, 0.3834, 0.9336], ["O", 0.3698, 0.4059, 0.544], ["O", 0.3716, 0.6793, 0.8538], ["O", 0.6258, 0.6136, 0.965], ["O", 0.3004, 0.049, 0.9018], ["O", 0.2207, 0.3241, 0.7711], ["Ga", 0.1377, 0.0635, 0.9116], ["O", 0.7587, 0.5638, 0.8827], ["O", 0.2633, 0.5432, 0.6061], ["O", 0.7408, 0.0916, 0.935], ["O", 0.1327, 0.1007, 0.4584], ["Ga", 0.1767, 0.6669, 0.5855], ["O", 0.04, 0.6384, 0.6079], ["O", 0.3681, 0.853, 0.4671], ["Ga", 0.4151, 0.2847, 0.5109], ["Ga", 0.1883, 0.0707, 0.7086], ["O", 0.0993, 0.1868, 0.6854], ["O", 0.4942, 0.097, 0.956], ["O", 0.8911, 0.9761, 0.7972], ["O", 0.4869, 0.5065, 0.9001], ["O", 0.6364, 0.5551, 0.6542], ["Ga", 0.6268, 0.5889, 0.7078], ["O", 0.3727, 0.5317, 0.7916], ["Ga", 0.6054, 0.1609, 0.9242], ["O", 0.5882, 0.3073, 0.675], ["Ga", 0.6207, 0.5915, 0.91], ["O", 0.38, 0.879, 0.971], ["Ga", 0.1334, 0.8128, 0.8561], ["O", 0.6041, 0.7302, 0.8877], ["Ga", 0.7846, 0.1441, 0.6112], ["Ga", 0.5549, 0.989, 0.7377], ["O", 0.4155, 0.34, 0.4598], ["O", 0.2777, 0.215, 0.5038], ["O", 0.3953, 0.3854, 0.9836], ["O", 0.1132, 0.8992, 0.9017], ["O", 0.825, 0.6116, 0.6059], ["O", 0.4138, 0.4439, 0.6732], ["O", 0.9631, 0.3399, 0.7259], ["Ga", 0.6851, 0.8658, 0.8998], ["O", 0.7125, 0.2686, 0.588], ["O", 0.2644, 0.5351, 0.9336], ["O", 0.0756, 0.9742, 0.5324], ["O", 0.9734, 0.0498, 0.9099], ["O", 0.4965, 0.919, 0.8871], ["O", 0.1539, 0.0894, 0.9678], ["Ga", 0.5493, 0.4308, 0.6428], ["Ga", 0.6526, 0.7388, 0.772], ["O", 0.5836, 0.0754, 0.6933], ["O", 0.5356, 0.159, 0.8751], ["O", 0.4968, 0.6318, 0.5955], ["Ga", 0.4823, 0.786, 0.8594], ["O", 0.6604, 0.5211, 0.5642], ["Ga", 0.4169, 0.9196, 0.5149], ["O", 0.0913, 0.6731, 0.4738], ["O", 0.9556, 0.774, 0.7419], ["O", 0.1493, 0.7668, 0.5423], ["O", 0.6942, 0.7909, 0.5913], ["O", 0.2331, 0.2872, 0.6159], ["Ga", 0.8385, 0.1216, 0.782], ["Ga", 0.3749, 0.1653, 0.8767], ["O", 0.2394, 0.451, 0.8607], ["Ga", 0.276, 0.1318, 0.6186], ["O", 0.9048, 0.4068, 0.5714], ["O", 0.7182, 0.1789, 0.817], ["Ga", 0.8826, 0.6026, 0.9141], ["Ga", 0.7697, 0.8266, 0.5414], ["O", 0.5298, 0.056, 0.7887], ["Ga", 0.9433, 0.5076, 0.6167], ["O", 0.7305, 0.4167, 0.5031], ["Ga", 0.6704, 0.5674, 0.5016], ["O", 0.2668, 0.7952, 0.602], ["Ga", 0.7551, 0.3916, 0.5569], ["O", 0.5132, 0.5483, 0.5059], ["O", 0.9171, 0.8919, 0.9758], ["Ga", 0.203, 0.3399, 0.9031], ["Ga", 0.9579, 0.3938, 0.7791], ["O", 0.5883, 0.3039, 0.9467], ["O", 0.5269, 0.8127, 0.8081], ["O", 0.5717, 0.4621, 0.7364], ["O", 0.4412, 0.2346, 0.7418], ["Ga", 0.6684, 0.637, 0.6034], ["O", 0.6561, 0.8749, 0.9537], ["O", 0.8908, 0.8105, 0.6571], ["O", 0.3609, 0.6878, 0.6673], ["Ga", 0.477, 0.3524, 0.7129], ["Ga", 0.6018, 0.9252, 0.5896], ["O", 0.0578, 0.4006, 0.8248], ["O", 0.0645, 0.2014, 0.5415], ["O", 0.1282, 0.624, 0.9869], ["O", 0.0007, 0.3851, 0.6473], ["Ga", 0.0758, 0.545, 0.8507], ["Ga", 0.779, 0.5814, 0.8249], ["O", 0.1627, 0.0381, 0.6003], ["O", 0.76, 0.1631, 0.4953], ["Ga", 0.967, 0.9312, 0.7493], ["O", 0.7416, 0.7123, 0.5058], ["O", 0.1193, 0.9405, 0.7321], ["O", 0.2486, 0.8449, 0.8198], ["O", 0.7142, 0.9439, 0.8519], ["O", 0.3031, 0.7677, 0.7527], ["O", 0.7803, 0.7389, 0.8079], ["O", 0.9032, 0.0588, 0.601], ["Ga", 0.4104, 0.7662, 0.7113], ["Ga", 0.4919, 0.5038, 0.5586], ["Ga", 0.0238, 0.0775, 0.5717], ["O", 0.0029, 0.5355, 0.7545], ["Ga", 0.0133, 0.2595, 0.8477], ["O", 0.1088, 0.3455, 0.9462], ["Ga", 0.4219, 0.9754, 0.9305], ["O", 0.4334, 0.9222, 0.712], ["Ga", 0.1213, 0.6175, 0.9323], ["Ga", 0.2349, 0.4471, 0.8011], ["O", 0.5145, 0.3706, 0.5959], ["Ga", 0.1392, 0.3254, 0.658], ["O", 0.5027, 0.8855, 0.6349], ["Ga", 0.6388, 0.0892, 0.5115], ["O", 0.8116, 0.4363, 0.7978], ["O", 0.9395, 0.6017, 0.8307], ["Ga", 0.8765, 0.7081, 0.6972], ["O", 0.1236, 0.4489, 0.5481], ["Ga", 0.9407, 0.2019, 0.6999], ["Ga", 0.3209, 0.209, 0.7744], ["O", 0.6276, 0.5946, 0.8051], ["O", 0.6407, 0.0748, 0.6093], ["O", 0.8148, 0.1907, 0.6651], ["O", 0.4768, 0.8573, 0.5601], ["Ga", 0.9612, 0.8849, 0.9227], ["O", 0.9062, 0.2571, 0.9653], ["O", 0.9563, 0.3795, 0.4819], ["O", 0.016, 0.5103, 0.9029], ["O", 0.9206, 0.8627, 0.4747], ["Ga", 0.2447, 0.4056, 0.5756], ["Ga", 0.2003, 0.9068, 0.5661], ["O", 0.3509, 0.2936, 0.9077], ["Ga", 0.7165, 0.3189, 0.7889], ["O", 0.915, 0.0745, 0.7317], ["Ga", 0.9554, 0.3794, 0.9332], ["Ga", 0.9989, 0.6735, 0.7838], ["O", 0.9073, 0.2855, 0.888], ["O", 0.9262, 0.5736, 0.6751], ["O", 0.8474, 0.8278, 0.8897]]}, "structure_after_r2scan": {"lattice_angstrom": [[11.81, 0.0, 0.0], [0.0, 11.81, 0.0], [0.0, 0.0, 33.326]], "sites_fractional": [["In", 0.987, 0.9974, 0.4395], ["In", 0.2472, 0.2417, 0.4399], ["In", 0.012, 0.5164, 0.4464], ["In", 0.2264, 0.7454, 0.4434], ["In", 0.466, 0.9616, 0.4296], ["In", 0.7742, 0.3032, 0.4583], ["In", 0.4894, 0.4929, 0.4412], ["In", 0.7528, 0.7411, 0.4417], ["P", 0.1253, 0.3797, 0.4011], ["P", 0.3692, 0.1201, 0.3943], ["P", 0.1181, 0.8747, 0.3967], ["P", 0.3625, 0.6243, 0.4009], ["P", 0.6306, 0.3682, 0.4016], ["P", 0.8634, 0.1397, 0.404], ["P", 0.6319, 0.8696, 0.3973], ["P", 0.8798, 0.6197, 0.3982], ["In", 0.9966, 0.248, 0.3569], ["In", 0.2436, 0.9955, 0.3524], ["In", 0.9983, 0.7466, 0.3537], ["In", 0.2479, 0.4981, 0.3542], ["In", 0.5058, 0.2493, 0.3557], ["In", 0.754, 0.009, 0.3557], ["In", 0.4972, 0.7435, 0.3552], ["In", 0.746, 0.4957, 0.3563], ["P", 0.125, 0.125, 0.3101], ["P", 0.375, 0.375, 0.3101], ["P", 0.125, 0.625, 0.3101], ["P", 0.375, 0.875, 0.3101], ["P", 0.625, 0.125, 0.3101], ["P", 0.875, 0.375, 0.3101], ["P", 0.625, 0.625, 0.3101], ["P", 0.875, 0.875, 0.3101], ["In", 0.0, 0.0, 0.2658], ["In", 0.25, 0.25, 0.2658], ["In", 0.0, 0.5, 0.2658], ["In", 0.25, 0.75, 0.2658], ["In", 0.5, 0.0, 0.2658], ["In", 0.75, 0.25, 0.2658], ["In", 0.5, 0.5, 0.2658], ["In", 0.75, 0.75, 0.2658], ["P", 0.125, 0.375, 0.2215], ["P", 0.375, 0.125, 0.2215], ["P", 0.125, 0.875, 0.2215], ["P", 0.375, 0.625, 0.2215], ["P", 0.625, 0.375, 0.2215], ["P", 0.875, 0.125, 0.2215], ["P", 0.625, 0.875, 0.2215], ["P", 0.875, 0.625, 0.2215], ["In", 0.0, 0.25, 0.1772], ["In", 0.25, 0.0, 0.1772], ["In", 0.0, 0.75, 0.1772], ["In", 0.25, 0.5, 0.1772], ["In", 0.5, 0.25, 0.1772], ["In", 0.75, 0.0, 0.1772], ["In", 0.5, 0.75, 0.1772], ["In", 0.75, 0.5, 0.1772], ["P", 0.125, 0.125, 0.1329], ["P", 0.375, 0.375, 0.1329], ["P", 0.125, 0.625, 0.1329], ["P", 0.375, 0.875, 0.1329], ["P", 0.625, 0.125, 0.1329], ["P", 0.875, 0.375, 0.1329], ["P", 0.625, 0.625, 0.1329], ["P", 0.875, 0.875, 0.1329], ["In", 0.998, 0.999, 0.0885], ["In", 0.2465, 0.2541, 0.09], ["In", 0.9991, 0.4981, 0.0873], ["In", 0.2572, 0.7445, 0.0873], ["In", 0.4986, 0.0017, 0.0898], ["In", 0.7592, 0.2433, 0.0869], ["In", 0.4991, 0.5026, 0.0862], ["In", 0.7467, 0.7531, 0.0902], ["P", 0.1313, 0.377, 0.0426], ["P", 0.3653, 0.1207, 0.0464], ["P", 0.1195, 0.8648, 0.0461], ["P", 0.3897, 0.6388, 0.0384], ["P", 0.6248, 0.3662, 0.0435], ["P", 0.88, 0.1167, 0.0405], ["P", 0.6306, 0.8852, 0.0461], ["P", 0.8602, 0.6224, 0.0453], ["In", 0.0442, 0.2185, 0.0003], ["In", 0.2475, 0.9845, 0.0045], ["In", 0.9838, 0.7473, 0.0029], ["In", 0.2527, 0.5129, 0.9984], ["In", 0.4801, 0.2508, 0.0028], ["In", 0.7551, 0.983, 0.9925], ["In", 0.5227, 0.7777, 0.9927], ["In", 0.7266, 0.5091, 0.9999], ["O", 0.727, 0.6783, 0.7256], ["O", 0.1332, 0.6815, 0.8776], ["Ga", 0.3271, 0.5669, 0.8851], ["O", 0.5094, 0.206, 0.5356], ["O", 0.9634, 0.7194, 0.9348], ["Ga", 0.5332, 0.2198, 0.5906], ["Ga", 0.4339, 0.0304, 0.661], ["O", 0.8959, 0.8052, 0.5545], ["O", 0.1555, 0.4771, 0.6867], ["Ga", 0.8358, 0.8757, 0.8338], ["O", 0.1556, 0.6026, 0.8035], ["O", 0.5009, 0.0208, 0.4871], ["Ga", 0.5343, 0.2015, 0.8195], ["Ga", 0.9962, 0.4974, 0.7041], ["Ga", 0.2836, 0.6962, 0.801], ["O", 0.6705, 0.9691, 0.5413], ["Ga", 0.8642, 0.1734, 0.9237], ["Ga", 0.1558, 0.1059, 0.5103], ["O", 0.3696, 0.2105, 0.8244], ["Ga", 0.5929, 0.9534, 0.8107], ["O", 0.2755, 0.0795, 0.6704], ["O", 0.1275, 0.2125, 0.8751], ["O", 0.4098, 0.1384, 0.6161], ["O", 0.2715, 0.0003, 0.532], ["O", 0.5523, 0.361, 0.8073], ["O", 0.9902, 0.823, 0.8194], ["Ga", 0.5081, 0.5046, 0.7891], ["Ga", 0.2176, 0.9211, 0.7686], ["Ga", 0.2757, 0.5586, 0.6618], ["O", 0.6437, 0.5959, 0.4454], ["Ga", 0.9913, 0.3613, 0.5327], ["O", 0.2449, 0.079, 0.7592], ["Ga", 0.6614, 0.211, 0.6941], ["O", 0.6502, 0.9105, 0.7581], ["Ga", 0.399, 0.7807, 0.6054], ["O", 0.729, 0.2474, 0.7422], ["O", 0.8458, 0.4961, 0.9532], ["O", 0.5135, 0.7061, 0.732], ["Ga", 0.8909, 0.7487, 0.607], ["Ga", 0.9984, 0.7848, 0.508], ["O", 0.9287, 0.2437, 0.8001], ["Ga", 0.4493, 0.3908, 0.9326], ["O", 0.3466, 0.4164, 0.5433], ["O", 0.3551, 0.6903, 0.8533], ["O", 0.6171, 0.6203, 0.966], ["O", 0.289, 0.0545, 0.9019], ["O", 0.2066, 0.3358, 0.7717], ["Ga", 0.1257, 0.0703, 0.9123], ["O", 0.7431, 0.5719, 0.884], ["O", 0.2398, 0.5529, 0.6064], ["O", 0.7306, 0.1019, 0.9347], ["O", 0.1214, 0.1036, 0.4572], ["Ga", 0.1545, 0.676, 0.5848], ["O", 0.0169, 0.6457, 0.606], ["O", 0.3582, 0.8527, 0.4663], ["Ga", 0.3951, 0.2933, 0.5111], ["Ga", 0.166, 0.0852, 0.7092], ["O", 0.0775, 0.2028, 0.6865], ["O", 0.4843, 0.1078, 0.9548], ["O", 0.8682, 0.9918, 0.7964], ["O", 0.476, 0.5152, 0.8993], ["O", 0.6105, 0.5663, 0.6533], ["Ga", 0.605, 0.6, 0.7067], ["O", 0.3596, 0.5442, 0.7901], ["Ga", 0.5964, 0.1717, 0.9234], ["O", 0.5655, 0.3194, 0.6747], ["Ga", 0.607, 0.6008, 0.9118], ["O", 0.3717, 0.8861, 0.9712], ["Ga", 0.1107, 0.8237, 0.8554], ["O", 0.5918, 0.7371, 0.8869], ["Ga", 0.7635, 0.1541, 0.6113], ["Ga", 0.5367, 1.0, 0.7363], ["O", 0.4029, 0.3416, 0.4594], ["O", 0.2583, 0.2234, 0.5041], ["O", 0.3844, 0.3925, 0.982], ["O", 0.0975, 0.9078, 0.9014], ["O", 0.8014, 0.6176, 0.6062], ["O", 0.3907, 0.4555, 0.6731], ["O", 0.9452, 0.3596, 0.7273], ["Ga", 0.6655, 0.8778, 0.9001], ["O", 0.6911, 0.2784, 0.5884], ["O", 0.2568, 0.56, 0.9331], ["O", 0.0536, 0.9877, 0.5322], ["O", 0.9617, 0.0605, 0.9107], ["O", 0.4863, 0.926, 0.8875], ["O", 0.1442, 0.0948, 0.9679], ["Ga", 0.5249, 0.4407, 0.642], ["Ga", 0.6351, 0.7496, 0.7704], ["O", 0.5644, 0.0868, 0.6921], ["O", 0.5243, 0.1643, 0.8742], ["O", 0.4724, 0.6419, 0.5938], ["Ga", 0.4688, 0.7927, 0.8596], ["O", 0.6378, 0.5281, 0.564], ["Ga", 0.3978, 0.9272, 0.5135], ["O", 0.0766, 0.6704, 0.4729], ["O", 0.9251, 0.7961, 0.7391], ["O", 0.126, 0.7736, 0.5411], ["O", 0.6718, 0.7978, 0.5904], ["O", 0.2097, 0.2996, 0.6166], ["Ga", 0.8213, 0.1388, 0.7824], ["Ga", 0.3641, 0.17, 0.8771], ["O", 0.2332, 0.4564, 0.8608], ["Ga", 0.2534, 0.1441, 0.6191], ["O", 0.8838, 0.4165, 0.5709], ["O", 0.7, 0.1941, 0.8156], ["Ga", 0.8717, 0.6063, 0.9141], ["Ga", 0.7466, 0.8323, 0.5401], ["O", 0.5147, 0.0693, 0.787], ["Ga", 0.9212, 0.5158, 0.6167], ["O", 0.7124, 0.4228, 0.503], ["Ga", 0.6516, 0.5726, 0.5004], ["O", 0.2443, 0.8046, 0.6003], ["Ga", 0.7338, 0.3998, 0.5568], ["O", 0.4948, 0.5511, 0.5044], ["O", 0.9062, 0.8993, 0.9763], ["Ga", 0.1935, 0.3441, 0.9011], ["Ga", 0.9393, 0.4117, 0.7809], ["O", 0.5806, 0.3153, 0.9442], ["O", 0.5104, 0.8209, 0.8079], ["O", 0.5537, 0.4734, 0.7359], ["O", 0.4186, 0.2443, 0.74], ["Ga", 0.6446, 0.6449, 0.6025], ["O", 0.6417, 0.8842, 0.9539], ["O", 0.8657, 0.8222, 0.6535], ["O", 0.3376, 0.7005, 0.6673], ["Ga", 0.4556, 0.3653, 0.7131], ["Ga", 0.5813, 0.9339, 0.5891], ["O", 0.0416, 0.4135, 0.825], ["O", 0.0437, 0.2132, 0.541], ["O", 0.1116, 0.6279, 0.9856], ["O", 0.9769, 0.3956, 0.6479], ["Ga", 0.0589, 0.5606, 0.8487], ["Ga", 0.7583, 0.5893, 0.8276], ["O", 0.1436, 0.0501, 0.5992], ["O", 0.7397, 0.171, 0.4957], ["Ga", 0.9437, 0.9499, 0.7483], ["O", 0.7218, 0.7171, 0.5049], ["O", 0.0965, 0.9548, 0.7322], ["O", 0.2248, 0.856, 0.8191], ["O", 0.6937, 0.9511, 0.8501], ["O", 0.2833, 0.7809, 0.7527], ["O", 0.7748, 0.7477, 0.8042], ["O", 0.8815, 0.0695, 0.6], ["Ga", 0.3889, 0.7777, 0.7112], ["Ga", 0.4704, 0.5122, 0.5572], ["Ga", 0.0033, 0.09, 0.5714], ["O", 0.972, 0.5596, 0.7565], ["Ga", 0.9995, 0.2715, 0.848], ["O", 0.1057, 0.3569, 0.9451], ["Ga", 0.4126, 0.9837, 0.9314], ["O", 0.4149, 0.9333, 0.7109], ["Ga", 0.1088, 0.6292, 0.931], ["Ga", 0.2247, 0.4573, 0.8023], ["O", 0.4906, 0.3787, 0.5954], ["Ga", 0.1165, 0.3403, 0.6589], ["O", 0.479, 0.8973, 0.6338], ["Ga", 0.6181, 0.0974, 0.5114], ["O", 0.7914, 0.4492, 0.7988], ["O", 0.9176, 0.6138, 0.8332], ["Ga", 0.8533, 0.7245, 0.6948], ["O", 0.1026, 0.4591, 0.5472], ["Ga", 0.9183, 0.223, 0.7003], ["Ga", 0.3038, 0.2184, 0.775], ["O", 0.6132, 0.6085, 0.8042], ["O", 0.6201, 0.0838, 0.6084], ["O", 0.7942, 0.2047, 0.6648], ["O", 0.457, 0.8663, 0.5592], ["Ga", 0.9461, 0.8948, 0.9232], ["O", 0.9023, 0.2664, 0.9662], ["O", 0.9376, 0.3833, 0.4808], ["O", 0.0065, 0.5195, 0.902], ["O", 0.9072, 0.8589, 0.4718], ["Ga", 0.2225, 0.4158, 0.5755], ["Ga", 0.1757, 0.916, 0.5642], ["O", 0.3416, 0.2998, 0.9067], ["Ga", 0.6964, 0.3338, 0.7876], ["O", 0.8951, 0.094, 0.7317], ["Ga", 0.9521, 0.3884, 0.9343], ["Ga", 0.9369, 0.6985, 0.7844], ["O", 0.8974, 0.2962, 0.8891], ["O", 0.9085, 0.5896, 0.675], ["O", 0.8298, 0.8464, 0.8896]]}, "definitions": "The barrier for holes is the channel's valence edge less the insulator's, and that for electrons is the insulator's conduction edge less the channel's. By our own rule, the glass's valence edge passes over one filled level for every 20 anions, which in oxides usually puts it 0.2 to 0.7 eV under the highest, and with nitrogen can put it further. Its conduction edge passes over up to as many empty levels that are spread over fewer than ten atoms.", "run_times": ["r²SCAN and HSE06 on the channel's crystal in our DFT code (8 atoms): 28 s on 16 vCPUs (AMD EPYC).", "melt, quench and vibrations of the glass with PET-MAD, 6 runs (125 atoms): 2,142 to 2,286 s each on 4 vCPUs (AMD EPYC).", "r²SCAN relaxation of the glass in our DFT code, 6 runs (125 atoms): 135 to 645 s each on 16 vCPUs (AMD EPYC, Intel Xeon).", "levels of the glass in our DFT code, once with HSE06 and twice with dielectric-dependent PBE0, 6 runs (125 atoms): 434 to 827 s each on 16 vCPUs (AMD EPYC).", "melt and quench of the insulator on the channel with PET-MAD, 10 runs (270 atoms): 1,239 to 1,712 s each on 16 vCPUs (AMD EPYC).", "r²SCAN relaxation of the stack in our DFT code, 10 runs (270 atoms): 209 to 577 s each on 16 vCPUs (AMD EPYC, Intel Xeon)."]}